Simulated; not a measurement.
{"formula": "ZnMoF5", "space_group": "C2/c", "property": "refractive index and optical absorption", "method": {"name": "r²SCAN+U by independent particles, moved to HSE06's gap, without excitons, local fields, phonons or spin–orbit coupling", "program": "dft", "known_error": "We have no test on magnets, and in our tests on 54 other crystals with direct gaps over 1.2 eV, it missed the refractive index measured below the gap by 3% on average."}, "notes": ["In a magnet one shift for all transitions is crude, and those within an ion's own shell, which colour many such crystals, are missing.", "The onsets share the error of HSE06's gap. In our one test on a magnet of a 4d or 5d metal HSE06's gap was about 2 eV wider than the measured one, and in 44 magnetic insulators of 3d metals it missed by 0.7 eV on average.", "The remaining notes are on the crystal's structure and ground state.", "The gap in r²SCAN+U may be too narrow, but a U on Mo or W can also open a gap in a crystal that is really a metal.", "r²SCAN+U can choose the wrong magnetic order, or give one to a crystal that really has none."], "caution": "The crystal's structure or ground state is in some doubt; see the notes after the results.", "structure": {"cell": {"a": 8.568, "b": 6.447, "c": 7.668, "beta": 115.16}, "sites": [["Zn", "4e", 0, 0.5156, 0.25], ["Mo", "4a", 0, 0, 0], ["F", "4e", 0, 0.8724, 0.25], ["F", "8f", 0.0311, 0.308, 0.455], ["F", "8f", 0.2424, 0.4383, 0.8503]], "relaxed_in": "r²SCAN+U (U = 2.7 eV on Mo)", "starting_structure": "a calculated one from the Alexandria database"}, "values": {"refractive_index_at_long_wavelengths": 1.58, "electronic_permittivity": 2.49, "refractive_index_at_589_nm": 1.59, "refractive_index_at_589_nm_by_polarisation": {"at 9° from c": 1.58, "nearly perpendicular to the bc plane": 1.6, "along b": 1.6}, "birefringence_at_long_wavelengths": 0.027, "birefringence_at_589_nm": 0.028, "abbe_number": 52, "onset_of_direct_absorption_at_1_per_μm_eV": 4.91, "onset_above_band_gap_eV": 1.0, "onset_of_direct_absorption_at_10_per_μm_eV": 7.16, "direct_absorption_at_589_nm_per_μm": 0, "efficiency_of_an_ideal_solar_cell_0.5_μm_thick_by_direct_absorption_percent": 0.0}, "ground_state": {"method": "r²SCAN+U", "program": "dft", "energy_above_hull_meV_per_atom": 64, "magnetic_order": "antiferromagnetic", "kind_of_order_is_decided_in_this_method": false}, "notes_on_the_results": {"notes": ["Every transition is moved up by 0.09 eV, which makes the least direct gap 3.92 eV, as in HSE06. That is also its band gap, to within 0.02 eV.", "The transition across r²SCAN+U's least direct gap, at Γ, is forbidden or nearly so: its Kane energy 2|p|²/m is under 0.01 eV. No transition at that point up to 3.0 eV higher has a mean Kane energy of 1 eV.", "Direct absorption that is under 1 per μm, but can still matter in a thick piece, begins at the least direct gap of 3.92 eV.", "Some polarisation reaches 1 per μm at 4.85 eV, and at 5.10 eV all of them do, a spread of 0.25 eV. The first polarisation lies at 18° from c and the last perpendicular to the bc plane, 73° apart.", "Up to 11 eV, the mean ε₂, smoothed, has peaks of 0.24 at 5.3 eV, 2.7 at 8.4 eV and 2.5 at 9.9 eV.", "The remaining notes are on the crystal's structure and ground state.", "The crystal's relaxation moved far from the starting structure.", "The magnetic order is undecided, since the lowest states are too close to rank with confidence.", "The gap depends on the order: in r²SCAN+U and on the same k-points, another state, with a net moment of 3.0 μB per formula unit, has a gap that is 0.32 eV narrower."]}, "run_times": {"this_property": ["HSE06 single point with band energies (14 atoms, 45 k-points, bands at 6 k-points, spin-polarised): 35 s on 16 vCPUs (AMD EPYC).", "PBEsol+U single point (14 atoms, 16 k-points, spin-polarised): 8 s on 4 vCPUs (AMD EPYC).", "HSE06 single point (14 atoms, 45 k-points, spin-polarised): 2.5 min on 16 vCPUs (AMD EPYC).", "r²SCAN+U single point with independent-particle optics, 2 runs (14 atoms, 245 k-points, spin-polarised): 54 s (1 k-point for the optics, 35 empty bands) and 8.5 min (52 empty bands) on 16 vCPUs (AMD EPYC).", "Together these used 3.3 vCPU-hours."]}}